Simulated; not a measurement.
{"formula": "PbSn3Br8", "space_group": "R-3m", "property": "band gap", "method": {"name": "HSE06, without phonons or spin–orbit coupling, but for the values that name the coupling", "program": "dft", "known_error": "In our tests on ten halides of Tl or Pb, HSE06 without spin–orbit coupling missed the measured gap by 0.3 eV on average, either way."}, "notes": ["The change that spin–orbit coupling makes to the gap is from HSE06 made self-consistent with it.", "In our tests on five halides of Tl or Pb, HSE06's gap with the coupling was 0.4 to 1.0 eV narrower than the measured one.", "Coordinates of k are in the reciprocal axes of the conventional cell."], "structure": {"cell": {"a": 8.688, "c": 18.84}, "sites": [["Pb", "3a", 0, 0, 0], ["Sn", "9e", 0.5, 0, 0], ["Br", "6c", 0, 0, 0.2457], ["Br", "18h", 0.1645, 0.8355, 0.5786]], "relaxed_in": "r²SCAN+rVV10", "starting_structure": "a calculated one from the Alexandria database"}, "values": {"band_gap_eV": 2.72, "gap_type": "indirect", "valence_top_at": "zone-boundary point k = (0, 0.5, 1)", "conduction_bottom_at": "zone-boundary point k = (0, 0, 1.5)", "least_direct_gap_eV": 2.82, "least_direct_gap_at": "zone-boundary point k = (0, 0, 1.5)", "band_gap_with_spin_orbit_eV": 2.55, "least_direct_gap_with_spin_orbit_eV": 2.64}, "ground_state": {"method": "r²SCAN+rVV10", "program": "dft", "energy_above_hull_meV_per_atom": 50, "band_gap_eV": 2.23, "band_gap_with_spin_orbit_eV": 2.07, "magnetic_order": "none"}, "run_times": {"this_property": ["HSE06 single point with band energies (12 atoms, 3×3×3 k-mesh, bands at 3 k-points): 17 s on 16 vCPUs (Intel Xeon).", "HSE06 single point (12 atoms, 2×2×2 k-mesh): 10 s on 16 vCPUs (Intel Xeon).", "HSE06+SOC single point (12 atoms, 2×2×2 k-mesh): 25 s on 16 vCPUs (AMD EPYC).", "Together these used 14 vCPU-minutes."]}}